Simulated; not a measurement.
{"formula": "ZrCl2", "space_group": "R3m", "property": "a structure, formation energy and energy above competing phases from up to four learned potentials", "method": {"name": "a look by learned potentials, starting from the crystal as relaxed in r²SCAN+rVV10", "program": "UPET 0.3.1; MACE 0.3.16; ASE 3.30", "run_in": "the learned potential PET-MAD", "as_run": ["Learned potentials relaxed the crystal again, with its symmetry kept, so the structure and all values here come from their relaxations and not from DFT's. They give no moments and no gap. This is PET-MAD's structure."], "in_general": "Up to four learned potentials, and not DFT, relax the crystal, its elements and its likeliest competing phases: PET-MAD 1.6 and PET-OMATPES, which learned r²SCAN, and PET-OMat and MACE-MPA-0, which learned PBE. The first that suits it gives the values. None has dispersion or tells magnetic orders apart. For nine in ten dense, nonmagnetic crystals, volume was within 1% of r²SCAN's, and energy above competing phases within 25 meV per atom. ASE relaxes each structure, and our own scripts compare their energies. A gas is taken as a solid, with a fixed correction to r²SCAN's gas in the potentials that learned that functional.", "caveats": ["This crystal's bonds form no network in three dimensions. If its parts are held together only weakly, the volume can be far off, since the energy then changes little with the gaps between them and no potential has dispersion."]}, "notes": ["potential | learned from | space group | volume (Å³ per atom) | formation energy (eV per atom) | height above the lowest mixture (meV per atom) | height above the formula's lowest other listed structure (meV per atom)", "This crystal's bonds form no network in three dimensions. If its parts are held together only weakly, the volume can be far off, since the energy then changes little with the gaps between them and no potential has dispersion.", "Fixed settings of the potentials' relaxations of a crystal and its competing phases, unless a run says otherwise: BFGS moves the atoms and the cell together, in steps of up to 0.15 Å, until the forces are under 0.003 eV/Å or ten energies in a row lie within 0.04 meV per atom. It stops after 300 steps, or fewer in a cell of over 20 atoms, and has then settled only if its energy moved by under 2 meV per atom in the last fifth of those steps."], "structure": {"cell": {"a": 3.389, "c": 19.378}, "sites": [["Zr", "3a", 0, 0, 0], ["Cl", "3a", 0, 0, 0.245], ["Cl", "3a", 0, 0, 0.4217]], "relaxed_in": "r²SCAN+rVV10", "starting_structure": "a measured one from the Crystallography Open Database"}, "values": {"volume_in_a_learned_potential_at_its_own_relaxed_structure_in_Å³_per_atom": 22.52, "formation_energy_in_a_learned_potential_at_its_own_relaxed_structures_in_eV_per_atom": -1.97, "energy_above_competing_phases_in_a_learned_potential_at_its_own_relaxed_structures_in_meV_per_atom": -81}, "notes_on_the_results": {"notes": ["Learned potentials relaxed the crystal again, with its symmetry kept, so the structure and all values here come from their relaxations and not from DFT's. They give no moments and no gap. This is PET-MAD's structure.", "Relaxed ZrCl₂: space group R3m, 3 atoms in the primitive cell, 22.52 Å³ per atom, 3.98 g/cm³", "{\"group\": \"R3m\", \"cell\": {\"a\": 3.422, \"c\": 19.983}, \"sites\": [[\"Zr\", \"3a\", 0, 0, 0], [\"Cl\", \"3a\", 0, 0, 0.2475], [\"Cl\", \"3a\", 0, 0, 0.419]]}", "Neighbours: Zr has 6 Cl (3 at 2.61 and 3 at 2.62 Å) and 6 Zr at 3.42 Å [ZrCl₆ trigonal prism]. Cl1 has 3 Zr at 2.62 Å. Cl2 has 3 Zr at 2.61 Å.", "The strongest bonds, judged by their lengths, form layers, and the shortest contact between those is Cl–Cl at 3.79 Å.", "PET-MAD | r²SCAN | R3m | 22.52 | −1.970 | −81 | −57", "PET-OMATPES | r²SCAN | R3m | 22.52 | −1.946 | −64 | −21", "MACE-MPA-0 | PBE | R3m | 25.05 | −1.655 | −53 | −65", "Each potential's energies are on its own scale. It relaxed the elements too, and the listed phases that were likeliest to compete: 8 compounds of other formulas and 2 other structures of this formula. In PET-MAD the energy above these competing phases is −81 meV per atom, which is the height above the mixture.", "PET-OMat gave no structure, since the crystal's parts lie further apart than it can feel. Given the above, the following numbers count as no result, and can be far off. PET-OMat, which ended with a gap too wide for it to feel across, gave a volume of 24.97 Å³ per atom, a formation energy of −1.664 eV per atom, a height of −57 meV per atom above the lowest mixture and a height of −40 meV per atom above the formula's lowest other listed structure.", "In PET-MAD and MACE-MPA-0, the lowest mixture is 67% ZrCl₃ (from the Materials Project, space group P6_3/mcm) and 33% ZrCl (from Alexandria, space group R-3m), by atoms. In PET-OMATPES and PET-OMat, it is 67% ZrCl₃ (from the Materials Project, space group C2/m) and 33% ZrCl (from Alexandria, space group R-3m), by atoms. In each potential, the formula's lowest other listed structure is ZrCl₂ (structure by analogy, space group Pmn2_1).", "Relaxing the crystal took 12 steps in PET-MAD, 13 steps in PET-OMATPES (from PET-MAD's result) and 16 steps in MACE-MPA-0."]}, "run_times": {"this_calculation": ["The learned potentials MACE-MPA-0, PET-MAD, PET-OMat and PET-OMATPES, relaxation in each, 15 runs: from 18 s (3 atoms) to 48 s (24 atoms) on 4 vCPUs (AMD EPYC), summing to 8.1 min."]}}